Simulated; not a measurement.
{"formula": "YAgTe2", "space_group": "P-42_1m", "property": "point defect", "of": {"defect": "interstitial Ag"}, "method": {"name": "HSE06 supercell at one k-point, with the atoms held where r²SCAN+rVV10 left them after a search in PBEsol, and corrected for its size", "program": "VASP 6.6.1, with our DFT code for the band gap and the permittivities, and pydefect 0.10.1 for the correction", "known_error": "This sort of defect wasn't checked systematically, but donors' levels deeper than 0.1 eV were 0.3 eV from measured ones on average, and anion vacancies' 0.5 eV."}, "notes": ["Charges from +3 to −1 were calculated, in a supercell of 48 atoms whose images lie 10.1 Å apart. There, at one mean-value k-point, away from Γ, VASP relaxed 13 defect structures with PBEsol, and then, with r²SCAN+rVV10, the best at each charge that the defect held. A relaxation stops, often at its first step in the second functional, once it is predicted to gain under 4 meV more in the first or 8 meV in the second, and that gain is counted. One that runs out of steps may have up to 50 meV left. The size correction (after Kumagai and Oba) uses a static permittivity of 16.3 to 17.8 by axis.", "Where Ag has a partly filled d or f shell, its levels are less sure, since its structures and spins come from semilocal functionals, and a hybrid too can misplace such a shell.", "Only its likeliest places were calculated, so a lower one may have been missed. Only the nearest neighbours are listed, so longer bonds may be left out.", "A shallow level's depth isn't the hybrid's own, since the model takes its mass and permittivity from the study in r²SCAN.", "The remaining notes are on the crystal's structure and ground state.", "r²SCAN+rVV10 puts Cu's and Ag's filled d levels too high, so such a compound's gap is typically 0.6 to 1.1 eV too narrow, and can close."], "caution": "Some of these results are doubtful; see the notes after them.", "structure": {"cell": {"a": 7.114, "c": 4.633}, "sites": [["Ag", "2a", 0, 0, 0], ["Y", "2c", 0, 0.5, 0.2001], ["Te", "4e", 0.2026, 0.7026, 0.7129]], "relaxed_in": "r²SCAN+rVV10", "starting_structure": "a calculated one from the Materials Project"}, "values": {"host_band_gap_eV": 1.45, "stable_charges": [1, 0], "transition_levels": [{"charges": "+1/0", "above_valence_band_eV": 1.43, "below_conduction_band_eV": 0.02, "kind": "shallow donor"}]}, "ground_state": {"method": "r²SCAN+rVV10", "program": "our DFT code", "energy_above_hull_meV_per_atom": 2, "magnetic_order": "none"}, "notes_on_the_results": {"notes": ["VASP then ran HSE06 on three of the defect's structures and on the perfect cell, with the atoms held. Those are the states that were stable in r²SCAN or might become so, with any other spin that lay lowest in PBEsol but that neither of the two could hold, and the hybrid hasn't tested any other charge. The valence-band top is the perfect cell's highest level, moved by r²SCAN's step from its k-point to the true top, and the gap of 1.4 eV is HSE06's by our DFT code. These values leave out spin–orbit coupling, which narrows the ground state's gap by 0.03 eV.", "As the Fermi level rises through the gap, the defect's charge goes from +1 to 0. (+1/0) is shallow: no deeper state of its electron was found, and a hydrogen-like model with a calculated band mass of 0.46 free-electron masses binds it by roughly 0.021 eV. No negative state was found to be stable in the gap.", "Counting from the valence-band top, the study from r²SCAN+rVV10's energies, in the same gap, has (+1/0) shallow, about 0.021 eV from the conduction-band bottom by a hydrogen-like model.", "At a charge of +1, it has 4 Te at 2.76 to 2.96 Å and 2 Ag at 2.83 Å, and one Ag atom has moved 1.0 Å away from it.", "These further numbers aren't settled. Another state at a charge of 0 isn't counted, since some of the charge is in a band. If it is counted, then by HSE06's own states, at +1 and 0, (+1/0) lies 0.11 eV inside the conduction band. The energy of so spread an electron depends on the cell. At its one k-point, the perfect crystal's lowest empty level lies 0.32 eV above the conduction-band bottom, and the electron gains up to 0.09 eV by exchange with itself.", "The remaining notes are on the crystal's structure and ground state.", "Only estimates put some other structures of this formula higher, so one may still be lower. They rest on stored DFT results in our DFT code's r²SCAN, shifted by a fit to the scale of our DFT code's r²SCAN+rVV10. Only the shift depends on structures that a learned potential relaxed."]}, "run_times": {"this_property": ["Our DFT code, r²SCAN single point, 2 runs (8 atoms): 10 s (48 k-points) and 25 s (160 k-points) on 4 vCPUs.", "Our DFT code, r²SCAN single point with band energies, 5 runs (8 atoms): from 9 s (48 k-points, bands at 6 k-points) to 16 s (48 k-points, bands at 46 k-points) on 4 vCPUs, summing to 64 s.", "Our DFT code, HSE06 single point with band energies (8 atoms, 64 k-points, bands at 2 k-points): 65 s on 16 vCPUs (AMD EPYC).", "Our DFT code, r²SCAN DFPT Γ-point phonons, permittivity and Born charges with their ground state (8 atoms, 90 k-points, further k-points of its own for the field's response): 65 s on 16 vCPUs (AMD EPYC).", "pydefect, finite-size charge corrections, 14 runs: 2 to 3 s each on 4 vCPUs, summing to 30 s.", "Its runs, timed or not, include those on the perfect crystal, and the semilocal search for the defect's structures."]}}